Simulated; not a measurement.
{"material": "amorphous SiO₂/largely crystalline HfO₂ with an oxide layer of 75% Ba and 25% Yb", "family": "dipole layers between amorphous silica and largely crystalline hafnia", "design": {"dopant": "Yb", "codopant": "Ba", "share": 75}, "added_cations_1e14_per_cm2": {"Ba": 5.44, "Yb": 1.81}, "method": "Learned potentials made this structure. NEP89 quenched the two films, and PET-MAD relaxed them, and then, with every mass set to 25 u, melted the middle of the stack at 5000 K, held it at 3200 K for 4.5 ps, cooled it to 1400 K in 9 ps and then to 100 K, and relaxed it. r²SCAN in VASP at 420 eV (PAW, Γ point, dipole correction) then relaxed it for up to 12 steps, towards 0.12 eV/Å. Atoms tagged 0 stayed where the potentials put them, and those tagged 2 moved as one body. A threshold shift is the vacuum step of a blank, which is the same stack with a layer of HfO₂, less this stack's. The learned potential is poor for open 4f shells, so it melted Lu in place of Yb, and only the DFT relaxation tells the two apart. There Yb is trivalent, with its 4f electrons held in the core, so their levels are left out of the gap. Our DFT code has no PAW file of Eu, Gd or Yb with 4f in the core, so VASP calculated these cells. The undoped ones are our DFT code's.", "check_against_measurements": "This method missed its check: for six elements, differences between mean shifts were 0.32 V off, where 0.25 was allowed and predicting no change gives 0.44. That supports a large change's direction, and not its size. The other quantities are unchecked. No measured shift was compared for Ba. No measured shift was compared for Yb.", "limits": "There is no silicon channel, gate metal or fixed charge, and the layer was put at the interface by hand. The potentials have no explicit long-range electrostatics. PET-MAD's energies favour large dipoles more than r²SCAN's do, so it probably exaggerates differences between layers. The slab's free faces can set its gap. The melt's height is fixed by an assumed volume for each oxide, which the added thickness mostly repeats.", "note": "This is one small glass. Its step scatters from glass to glass by 0.6 to 1.2 V, depending on the layer, so only the mean of many is a prediction. A state's shares are of its weight inside VASP's PAW spheres, and another division would give other shares.", "zero_of_the_shifts": "The blank only adds HfO₂ to HfO₂, which should shift nothing, yet its vacuum step lies 0.26 ± 0.05 V from that of the stack with no layer, for an unknown cause. So the zero of these shifts is unsure by about that much, and those from the blank were mostly more negative than the measured ones.", "threshold_shift_of_all_cells_V": {"mean": -1.179, "standard_error": 0.086, "cells": 127, "mean_from_the_stack_with_no_layer": -0.911}, "r2SCAN": {"vacuum_step_hafnia_less_silica_eV": -1.459, "slab_gap_eV": 3.677, "highest_filled_state_shares": {"O": 0.97, "Si": 0.02, "Hf": 0.0, "Yb": 0.0, "Ba": 0.01}, "lowest_empty_state_shares": {"O": 0.28, "Si": 0.0, "Hf": 0.53, "Yb": 0.05, "Ba": 0.13}, "threshold_shift_V": 0.357, "largest_force_left_eV_per_angstrom": 0.155, "dopants": {"Ba": {"effective_coordination_number": 5.45, "oxygen_bond_angstrom": 2.707, "share_of_its_oxygens_on_Si": 0.7, "share_of_its_oxygens_on_Hf": 0.48}, "Yb": {"effective_coordination_number": 6.1, "oxygen_bond_angstrom": 2.235, "share_of_its_oxygens_on_Si": 0.09, "share_of_its_oxygens_on_Hf": 1.0}}, "Si_O_Si_bridges": 41, "oxygens_on_one_Si": 14, "O_O_bonds": 0}, "structure_from_the_learned_potentials": {"cell_angstrom": [10.5, 10.5, 30.0], "elements": "O Si O Si O O Si Si O Si O Si O O O O Si O O O O Si Si O O O Si O O O O O Si O O O O Si O O O O Si O O Si Si Si O O O Si O O Si O O O O O O Si Si O O O O O Si Si Si Si O O O O O Hf O Hf O Hf O O O O Hf O O O Hf O O O Hf Hf O O O O O Hf O O O Hf O O O O O Hf Hf Hf Hf Hf Hf O O Hf O O O O Hf Hf O Hf O O Hf O Hf O O O O Hf Hf Hf O O O O O O O Yb Yb Ba O O O O Ba Ba O Ba O Ba Ba", "tags": "11000111100000111010100001100110101010001001010000001100100111111111110012121112111122121221121111122122122212211212212221221212222211112212121111111111111111111", "positions_angstrom": [[10.085, 8.935, 10.803], [5.816, 3.313, 15.879], [5.775, 4.204, 5.745], [0.482, 7.724, 6.388], [7.397, 4.171, 7.754], [3.018, 3.382, 10.053], [6.282, 0.433, 11.368], [4.818, 8.398, 11.957], [7.078, 2.683, 9.865], [7.151, 4.893, 6.308], [1.87, 5.605, 8.623], [2.647, 4.184, 8.634], [4.549, 8.046, 6.646], [10.038, 4.964, 7.619], [4.792, 3.165, 14.598], [7.143, 5.238, 10.284], [6.414, 6.6, 9.988], [0.224, 9.252, 5.844], [7.606, 7.706, 9.953], [6.677, 8.81, 7.759], [6.622, 1.92, 16.038], [1.114, 0.074, 6.296], [10.056, 5.0, 5.988], [2.691, 8.866, 8.549], [0.391, 0.531, 7.664], [1.89, 7.72, 10.792], [4.057, 2.757, 11.191], [0.072, 7.45, 7.963], [1.223, 1.496, 5.515], [10.336, 6.229, 10.197], [3.222, 2.69, 12.573], [8.544, 4.627, 5.484], [2.573, 9.018, 10.118], [0.797, 4.043, 5.508], [3.693, 0.702, 14.357], [3.434, 2.932, 5.799], [6.808, 10.24, 9.973], [5.918, 7.465, 7.277], [4.088, 4.281, 7.898], [10.306, 6.548, 5.506], [4.126, 7.977, 13.321], [8.363, 1.619, 7.849], [0.286, 5.98, 8.644], [7.614, 3.847, 12.402], [2.669, 10.062, 6.349], [6.862, 3.825, 11.026], [9.507, 0.617, 8.472], [7.537, 9.067, 9.104], [5.611, 6.534, 8.569], [2.092, 7.518, 6.336], [8.942, 9.605, 8.576], [4.738, 3.371, 6.702], [7.421, 1.0, 12.314], [9.918, 1.003, 10.016], [7.131, 2.637, 8.239], [1.788, 3.089, 7.761], [0.149, 7.395, 12.762], [5.706, 2.26, 7.472], [6.842, 6.506, 6.34], [6.114, 7.132, 16.25], [5.934, 9.543, 12.306], [0.215, 10.467, 10.996], [5.518, 7.518, 17.656], [5.475, 7.041, 11.259], [6.924, 4.488, 15.578], [4.028, 9.126, 10.763], [4.92, 1.345, 11.044], [1.768, 10.362, 10.508], [3.383, 2.282, 14.18], [0.315, 7.475, 11.194], [1.808, 2.898, 6.124], [3.081, 8.616, 6.984], [1.898, 0.254, 20.886], [1.964, 8.998, 24.512], [9.076, 2.632, 20.35], [5.464, 8.996, 24.508], [4.893, 3.681, 17.147], [0.175, 1.269, 20.366], [0.001, 5.541, 18.631], [3.714, 2.598, 24.074], [3.121, 8.257, 19.726], [0.136, 7.084, 17.155], [0.404, 8.09, 19.054], [9.617, 3.05, 17.441], [3.717, 4.068, 22.683], [7.216, 4.066, 22.692], [7.969, 6.268, 15.81], [1.972, 6.555, 24.457], [7.653, 6.976, 14.11], [0.213, 4.07, 22.696], [7.213, 2.594, 24.079], [7.533, 0.378, 18.523], [1.885, 5.814, 20.846], [8.963, 6.554, 24.464], [3.764, 6.391, 20.357], [8.33, 1.547, 17.062], [5.764, 0.054, 20.84], [8.857, 7.865, 17.071], [5.576, 5.301, 20.844], [1.967, 3.746, 24.504], [7.218, 1.341, 22.493], [3.396, 1.977, 20.362], [3.722, 6.596, 22.498], [0.206, 1.344, 22.498], [1.497, 8.436, 16.611], [5.466, 5.185, 22.98], [0.211, 9.316, 22.698], [7.217, 6.594, 22.502], [0.041, 0.245, 18.611], [3.712, 9.316, 22.692], [8.962, 3.745, 24.512], [8.912, 4.138, 19.02], [0.044, 6.634, 20.418], [3.715, 7.847, 24.085], [5.548, 4.148, 19.008], [0.214, 7.849, 24.092], [8.964, 5.186, 22.988], [3.606, 4.095, 19.553], [5.465, 1.302, 24.444], [7.214, 7.846, 24.088], [3.713, 1.341, 22.492], [1.55, 2.583, 19.765], [7.216, 9.313, 22.694], [5.465, 6.552, 24.458], [4.864, 9.344, 19.574], [0.212, 2.598, 24.082], [5.343, 7.795, 20.823], [5.465, 10.43, 22.975], [0.216, 6.597, 22.507], [8.962, 8.997, 24.516], [1.962, 10.433, 22.981], [5.461, 3.744, 24.505], [7.083, 6.792, 20.392], [8.792, 7.825, 20.492], [7.242, 2.925, 18.644], [8.99, 5.318, 20.834], [1.962, 1.306, 24.449], [8.962, 10.433, 22.982], [7.245, 1.483, 20.289], [1.967, 5.186, 22.982], [9.949, 5.785, 15.847], [8.96, 1.303, 24.455], [6.631, 8.174, 18.751], [5.434, 2.527, 20.313], [8.893, 0.103, 20.828], [2.14, 2.805, 15.017], [4.742, 6.31, 18.453], [1.908, 9.548, 18.471], [8.894, 9.254, 18.942], [5.498, 5.546, 13.505], [5.225, 3.897, 11.325], [3.663, 0.525, 18.998], [0.126, 0.326, 12.55], [4.609, 8.88, 17.517], [1.874, 3.64, 17.356], [8.634, 9.084, 13.177], [7.334, 5.468, 18.772], [5.684, 10.002, 15.186], [8.881, 0.498, 15.553], [9.28, 2.38, 13.537], [1.875, 9.203, 14.07]]}, "structure_after_r2SCAN": {"cell_angstrom": [10.5, 10.5, 30.0], "elements": "O Si O Si O O Si Si O Si O Si O O O O Si O O O O Si Si O O O Si O O O O O Si O O O O Si O O O O Si O O Si Si Si O O O Si O O Si O O O O O O Si Si O O O O O Si Si Si Si O O O O O Hf O Hf O Hf O O O O Hf O O O Hf O O O Hf Hf O O O O O Hf O O O Hf O O O O O Hf Hf Hf Hf Hf Hf O O Hf O O O O Hf Hf O Hf O O Hf O Hf O O O O Hf Hf Hf O O O O O O O Yb Yb Ba O O O O Ba Ba O Ba O Ba Ba", "tags": "11000111100000111010100001100110101010001001010000001100100111111111110012121112111122121221121111122122122212211212212221221212222211112212121111111111111111111", "positions_angstrom": [[9.967, 8.869, 10.825], [5.494, 2.885, 15.668], [5.775, 4.204, 5.745], [0.482, 7.724, 6.388], [7.397, 4.171, 7.754], [2.988, 3.364, 10.03], [6.194, 0.354, 11.371], [4.703, 8.322, 11.943], [7.027, 2.663, 9.857], [7.151, 4.893, 6.308], [1.87, 5.605, 8.623], [2.647, 4.184, 8.634], [4.549, 8.046, 6.646], [10.038, 4.964, 7.619], [4.475, 2.81, 14.394], [7.019, 5.188, 10.327], [6.369, 6.58, 10.01], [0.224, 9.252, 5.844], [7.562, 7.692, 9.964], [6.677, 8.81, 7.759], [6.289, 1.488, 15.872], [1.114, 0.074, 6.296], [10.056, 5.0, 5.988], [2.691, 8.866, 8.549], [0.391, 0.531, 7.664], [1.77, 7.668, 10.765], [3.957, 2.618, 11.147], [0.072, 7.45, 7.963], [1.223, 1.496, 5.515], [10.253, 6.168, 10.17], [2.984, 2.424, 12.42], [8.544, 4.627, 5.484], [2.469, 8.977, 10.113], [0.797, 4.043, 5.508], [3.365, 0.384, 14.248], [3.434, 2.932, 5.799], [6.777, 10.198, 9.986], [5.918, 7.465, 7.277], [4.088, 4.281, 7.898], [10.306, 6.548, 5.506], [3.955, 7.875, 13.281], [8.363, 1.619, 7.849], [0.286, 5.98, 8.644], [7.554, 3.775, 12.413], [2.669, 10.062, 6.349], [6.78, 3.761, 11.054], [9.507, 0.617, 8.472], [7.537, 9.067, 9.104], [5.611, 6.534, 8.569], [2.092, 7.518, 6.336], [8.942, 9.605, 8.576], [4.738, 3.371, 6.702], [7.32, 0.921, 12.324], [9.861, 0.971, 10.036], [7.131, 2.637, 8.239], [1.788, 3.089, 7.761], [0.019, 7.248, 12.74], [5.706, 2.26, 7.472], [6.842, 6.506, 6.34], [5.562, 6.448, 16.068], [5.807, 9.47, 12.306], [0.09, 10.405, 11.043], [4.929, 6.881, 17.443], [5.378, 6.985, 11.254], [6.592, 4.051, 15.344], [3.916, 9.063, 10.77], [4.84, 1.232, 10.976], [1.643, 10.293, 10.54], [3.063, 1.959, 14.018], [0.197, 7.408, 11.176], [1.808, 2.898, 6.124], [3.081, 8.616, 6.984], [1.166, -0.424, 20.638], [1.279, 8.376, 24.288], [8.422, 2.026, 20.177], [4.779, 8.374, 24.284], [4.517, 3.218, 16.912], [-0.514, 0.688, 20.18], [-0.667, 5.001, 18.433], [3.03, 1.977, 23.85], [2.498, 7.694, 19.48], [-0.419, 6.587, 17.012], [-0.254, 7.554, 18.932], [9.056, 2.509, 17.283], [3.032, 3.446, 22.46], [6.531, 3.445, 22.469], [7.51, 5.858, 15.555], [1.288, 5.934, 24.233], [7.174, 6.784, 13.97], [-0.471, 3.449, 22.472], [6.529, 1.972, 23.855], [6.83, -0.245, 18.335], [1.245, 5.222, 20.602], [8.279, 5.932, 24.24], [3.111, 5.885, 20.154], [7.878, 0.914, 16.982], [5.085, -0.554, 20.628], [8.28, 7.32, 16.915], [4.853, 4.713, 20.632], [1.283, 3.125, 24.28], [6.533, 0.72, 22.269], [2.769, 1.387, 20.134], [3.038, 5.975, 22.274], [-0.478, 0.723, 22.274], [0.899, 7.981, 16.537], [4.782, 4.564, 22.757], [-0.473, 8.695, 22.475], [6.532, 5.973, 22.278], [-0.748, -0.275, 18.39], [3.028, 8.695, 22.468], [8.277, 3.124, 24.288], [8.274, 3.55, 18.854], [-0.617, 6.038, 20.22], [3.031, 7.226, 23.861], [4.939, 3.517, 18.826], [-0.471, 7.228, 23.868], [8.279, 4.565, 22.764], [2.976, 3.308, 19.239], [4.78, 0.681, 24.22], [6.529, 7.225, 23.864], [3.028, 0.72, 22.269], [0.886, 1.955, 19.589], [6.531, 8.692, 22.47], [4.781, 5.931, 24.234], [4.251, 8.753, 19.315], [-0.472, 1.977, 23.858], [4.681, 7.221, 20.606], [4.78, 9.808, 22.751], [-0.469, 5.976, 22.283], [8.277, 8.376, 24.292], [1.278, 9.812, 22.757], [4.777, 3.123, 24.281], [6.412, 6.176, 20.206], [8.121, 7.181, 20.307], [6.646, 2.319, 18.508], [8.36, 4.693, 20.642], [1.278, 0.685, 24.225], [8.278, 9.812, 22.758], [6.585, 0.866, 20.096], [1.282, 4.565, 22.758], [9.48, 5.346, 15.623], [8.275, 0.682, 24.231], [6.027, 7.529, 18.564], [4.805, 1.915, 20.148], [8.216, -0.514, 20.635], [1.783, 2.485, 14.823], [4.087, 5.718, 18.259], [1.204, 9.068, 18.417], [8.192, 8.634, 18.785], [4.933, 5.36, 13.461], [5.136, 3.74, 11.376], [3.017, -0.076, 18.791], [-0.039, 0.213, 12.604], [4.075, 8.275, 17.269], [1.276, 3.141, 17.187], [8.413, 8.899, 13.181], [6.68, 4.844, 18.643], [5.348, 9.576, 15.132], [8.384, -0.146, 15.49], [9.082, 2.301, 13.603], [1.61, 8.945, 14.077]]}, "run_times": ["melt and quench of 2 cells with the learned potential PET-MAD, 64 runs (161 atoms): 2,278 to 5,481 s each on 4 vCPUs (AMD EPYC, Intel Xeon).", "r²SCAN relaxation in VASP, 127 runs (161 atoms): 1,347 to 9,140 s each on 16 vCPUs (AMD EPYC, Intel Xeon).", "HSE06 single point in VASP, 4 runs (161 atoms): 1,898 to 2,344 s each on 16 vCPUs (AMD EPYC)."]}